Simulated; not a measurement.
{"material": "amorphous Ta₂Zr₂O₉ on InAlAs₂", "family": "amorphous insulators on silicon, germanium and other cubic channels", "design": {"channel": "InAlAs2", "host": "Ta", "guest": "Zr", "share": 0.5, "nitrogen": 0}, "what": "one periodic stack of amorphous Ta₂Zr₂O₉ and InAlAs₂(001), with two interfaces", "formula": "Al24In24Ta20Zr20As40O102", "method": "A stack is periodic, with two abrupt interfaces on InAlAs₂(001), and has no native oxide, interlayer, hydrogen or fixed charge. Both of the channel's faces end in Al and In. The insulator has just enough extra anions to take the electrons of the faces' cut bonds. The channel is an unstrained, ordered cell of eight atoms, and not a random alloy. The insulator was melted and quenched between the faces by the learned potential PET-MAD, with every mass set to 25 u, under restraints that keep the channel whole, its back bonds free of anions, the anions apart and the film unpolarised. Then r²SCAN relaxed it for up to about eight steps at one k-point, with the channel's inner planes held, and lined up the two sides by the potentials at their atoms. The insulator's edges are medians over 6 cells of the glass alone, which PET-MAD quenched and r²SCAN relaxed. They are from PBE0 with 1/ε∞ of exact exchange, in one snapshot of PET-MAD's zero-point and 300 K vibrations. The channel's edges are HSE06's at r²SCAN's lattice, with the valence edge raised as spin–orbit coupling raises r²SCAN's. The code is our DFT code, but for the channel's lattice and spin–orbit shift and the glass's ε∞, which are VASP's.", "check_against_measurements": {"summary": "This method failed its check, against internal photoemission from one group on 12 channels and photoemission from seven groups on silicon. Between channels, a change in the insulator's conduction edge over the channel's valence edge was 0.68 eV off (root mean square), where 0.5 was allowed and predicting no change gives 0.70. A change of insulator was 0.69 eV off for electrons, against 0.64, and 0.87 for holes, against 0.92. Without silica, both were about twice as far off as predicting no change. Against internal photoemission, the conduction edges of insulators other than silica lay 0.5 eV too low on silicon, on average, and 0.5 eV too high on germanium. Barriers for holes were 0.7 eV too high on average, and Al₂O₃'s and HfO₂'s on silicon 0.9 to 2.3 eV too high. Nine of the alloy channels weren't compared, SiGe among them. The channel's gap, which the barrier for electrons subtracts, is unchecked, as are the density, the permittivity and the bonds.", "properties": {}}, "caveats": ["The potential feels no long-range field, and it sets where the ions near the interface end up, and so the interface's dipole. Melting eight pairs again in r²SCAN moved their mean barriers by up to 0.7 eV, and the standard errors leave that out.", "A stack has a gap if r²SCAN gives it over 0.3 eV at its one k-point. The others are averaged in, and the mean is unsound if they are the majority.", "By our own rule, a cell is partly crystallised if its cations' strongest Bragg peak is over half a perfect crystal's. Glassy ones have 0.15 to 0.4 of it, and some lie between.", "The hybrid's gaps of these glasses can miss those of real films by about 2 eV either way. Silica's is 9.9 eV against a measured 8.9 (Afanas'ev and Stesmans, 2000)."], "this_stack": {"electron_barrier_ev": 1.345, "hole_barrier_ev": 2.846, "r2scan_gap_at_one_k_point_ev": 1.837}, "mean_of_all_stacks": {"electron_barrier_ev": 1.15, "hole_barrier_ev": 3.04, "percent_with_a_gap": 100.0}, "partly_crystallised": false, "strongest_bragg_peak_of_the_cations": 0.196, "mean_atom_of_the_channel_faces": {"bonds_to_insulator_anions": 2.25, "bonds_to_insulator_cations": 0.0, "bonds_along_the_face": 0.0, "share_with_under_four_bonds": 0.0}, "largest_force_left_ev_angstrom": 0.092, "quench_ps": 13.8, "structure_from_learned_potential": {"lattice_angstrom": [[11.771, 0.0, 0.0], [0.0, 11.771, 0.0], [0.0, 0.0, 31.659]], "sites_fractional": [["Al", 0.9794, 0.9936, 0.4638], ["In", 0.2324, 0.2481, 0.4842], ["Al", 0.0197, 0.5089, 0.4722], ["In", 0.2481, 0.7595, 0.4615], ["Al", 0.4747, 0.0027, 0.4741], ["In", 0.7941, 0.2925, 0.4576], ["Al", 0.5203, 0.5242, 0.4662], ["In", 0.7532, 0.7503, 0.4652], ["As", 0.1234, 0.3746, 0.4241], ["As", 0.3752, 0.1354, 0.4258], ["As", 0.1121, 0.8847, 0.4172], ["As", 0.3931, 0.6344, 0.4195], ["As", 0.6155, 0.3797, 0.4201], ["As", 0.8866, 0.129, 0.4152], ["As", 0.606, 0.8808, 0.4249], ["As", 0.8926, 0.625, 0.421], ["Al", 0.0081, 0.254, 0.3729], ["In", 0.2543, 0.0081, 0.3735], ["Al", 0.0001, 0.7508, 0.3729], ["In", 0.2536, 0.5002, 0.3748], ["Al", 0.4981, 0.2504, 0.375], ["In", 0.7444, 0.9985, 0.3737], ["Al", 0.5048, 0.7569, 0.3728], ["In", 0.7536, 0.5054, 0.3728], ["As", 0.1142, 0.125, 0.3253], ["As", 0.3858, 0.375, 0.3253], ["As", 0.1142, 0.625, 0.3253], ["As", 0.3858, 0.875, 0.3253], ["As", 0.6142, 0.125, 0.3253], ["As", 0.8858, 0.375, 0.3253], ["As", 0.6142, 0.625, 0.3253], ["As", 0.8858, 0.875, 0.3253], ["Al", 0.0, 0.0, 0.2789], ["In", 0.25, 0.25, 0.2789], ["Al", 0.0, 0.5, 0.2789], ["In", 0.25, 0.75, 0.2789], ["Al", 0.5, 0.0, 0.2789], ["In", 0.75, 0.25, 0.2789], ["Al", 0.5, 0.5, 0.2789], ["In", 0.75, 0.75, 0.2789], ["As", 0.1142, 0.375, 0.2324], ["As", 0.3858, 0.125, 0.2324], ["As", 0.1142, 0.875, 0.2324], ["As", 0.3858, 0.625, 0.2324], ["As", 0.6142, 0.375, 0.2324], ["As", 0.8858, 0.125, 0.2324], ["As", 0.6142, 0.875, 0.2324], ["As", 0.8858, 0.625, 0.2324], ["Al", 0.0, 0.25, 0.1859], ["In", 0.25, 0.0, 0.1859], ["Al", 0.0, 0.75, 0.1859], ["In", 0.25, 0.5, 0.1859], ["Al", 0.5, 0.25, 0.1859], ["In", 0.75, 0.0, 0.1859], ["Al", 0.5, 0.75, 0.1859], ["In", 0.75, 0.5, 0.1859], ["As", 0.1142, 0.125, 0.1394], ["As", 0.3858, 0.375, 0.1394], ["As", 0.1142, 0.625, 0.1394], ["As", 0.3858, 0.875, 0.1394], ["As", 0.6142, 0.125, 0.1394], ["As", 0.8858, 0.375, 0.1394], ["As", 0.6142, 0.625, 0.1394], ["As", 0.8858, 0.875, 0.1394], ["Al", 0.0123, 0.9916, 0.0931], ["In", 0.2496, 0.2446, 0.092], ["Al", 0.0024, 0.4983, 0.0914], ["In", 0.261, 0.7383, 0.093], ["Al", 0.5, 0.0029, 0.0932], ["In", 0.7439, 0.2532, 0.0934], ["Al", 0.5009, 0.5032, 0.0923], ["In", 0.7567, 0.742, 0.0922], ["As", 0.1075, 0.3606, 0.0451], ["As", 0.3823, 0.1166, 0.0437], ["As", 0.1334, 0.8635, 0.0477], ["As", 0.394, 0.6206, 0.0411], ["As", 0.6098, 0.3803, 0.045], ["As", 0.8866, 0.1224, 0.0533], ["As", 0.6163, 0.8753, 0.0495], ["As", 0.8981, 0.6281, 0.043], ["Al", 0.9706, 0.2452, 0.9991], ["In", 0.2829, 0.9573, 0.9951], ["Al", 0.0312, 0.744, 0.9928], ["In", 0.2482, 0.4837, 0.002], ["Al", 0.4746, 0.2644, 0.0014], ["In", 0.7791, 0.9742, 0.0088], ["Al", 0.5103, 0.7629, 0.9974], ["In", 0.7748, 0.4817, 0.0028], ["O", 0.5365, 0.515, 0.5889], ["Zr", 0.5094, 0.0194, 0.6218], ["Zr", 0.2666, 0.2207, 0.5927], ["Ta", 0.8161, 0.5383, 0.8086], ["O", 0.8558, 0.3385, 0.6691], ["O", 0.7959, 0.9783, 0.8347], ["O", 0.2966, 0.6304, 0.924], ["O", 0.7193, 0.5635, 0.7554], ["Ta", 0.4029, 0.6099, 0.8801], ["Ta", 0.0452, 0.115, 0.5611], ["O", 0.1402, 0.2549, 0.5426], ["O", 0.4035, 0.7774, 0.8754], ["O", 0.2766, 0.009, 0.693], ["O", 0.5179, 0.4383, 0.7726], ["O", 0.2451, 0.4566, 0.715], ["Ta", 0.1031, 0.658, 0.5423], ["O", 0.472, 0.2761, 0.8953], ["O", 0.7153, 0.5318, 0.6731], ["O", 0.2035, 0.437, 0.9356], ["O", 0.0281, 0.5118, 0.5311], ["O", 0.053, 0.9209, 0.6644], ["O", 0.5787, 0.1947, 0.9713], ["O", 0.0621, 0.3075, 0.7101], ["O", 0.7046, 0.3419, 0.7314], ["O", 0.2429, 0.8706, 0.6143], ["O", 0.3215, 0.7283, 0.7676], ["Zr", 0.874, 0.395, 0.9107], ["O", 0.4377, 0.9314, 0.7544], ["O", 0.6245, 0.6962, 0.9731], ["Ta", 0.1297, 0.5999, 0.9221], ["O", 0.4875, 0.6257, 0.7213], ["O", 0.9405, 0.1871, 0.8176], ["Ta", 0.6023, 0.2007, 0.9139], ["O", 0.8091, 0.009, 0.9452], ["Zr", 0.9799, 0.7595, 0.8701], ["O", 0.0007, 0.4314, 0.6142], ["Ta", 0.0714, 0.2439, 0.8427], ["O", 0.3414, 0.0342, 0.907], ["O", 0.3893, 0.3515, 0.6106], ["O", 0.0356, 0.7404, 0.9343], ["O", 0.9005, 0.4495, 0.7659], ["O", 0.7853, 0.2534, 0.5224], ["O", 0.3839, 0.1214, 0.6213], ["O", 0.9138, 0.4003, 0.4848], ["O", 0.633, 0.1131, 0.5984], ["O", 0.0224, 0.8497, 0.8171], ["Ta", 0.4648, 0.3853, 0.5565], ["Zr", 0.2872, 0.0467, 0.8454], ["O", 0.5648, 0.7689, 0.7716], ["O", 0.3157, 0.1258, 0.7897], ["O", 0.955, 0.008, 0.752], ["Zr", 0.4663, 0.922, 0.9044], ["O", 0.8189, 0.7601, 0.896], ["O", 0.0089, 0.1361, 0.9644], ["O", 0.9969, 0.519, 0.91], ["O", 0.9826, 0.7443, 0.556], ["Ta", 0.9346, 0.9875, 0.6944], ["O", 0.3826, 0.2666, 0.7078], ["Ta", 0.7618, 0.7739, 0.6462], ["O", 0.2552, 0.8875, 0.8205], ["O", 0.9154, 0.6488, 0.8247], ["O", 0.6077, 0.0458, 0.8996], ["O", 0.4262, 0.8614, 0.9681], ["Zr", 0.9518, 0.0144, 0.8156], ["Zr", 0.5561, 0.5742, 0.6552], ["O", 0.6568, 0.6782, 0.6122], ["O", 0.4493, 0.9102, 0.5799], ["Zr", 0.9167, 0.3823, 0.5517], ["Ta", 0.5493, 0.3247, 0.7321], ["Ta", 0.4993, 0.819, 0.7141], ["Ta", 0.9988, 0.9851, 0.9463], ["O", 0.126, 0.6274, 0.4801], ["O", 0.3441, 0.4579, 0.8699], ["O", 0.6227, 0.7501, 0.6822], ["Ta", 0.6742, 0.1454, 0.5418], ["O", 0.6274, 0.5976, 0.492], ["O", 0.1099, 0.36, 0.8049], ["O", 0.2342, 0.237, 0.8763], ["O", 0.8934, 0.8859, 0.4844], ["O", 0.1265, 0.6194, 0.9847], ["O", 0.3731, 0.3312, 0.9691], ["Ta", 0.5704, 0.5988, 0.7781], ["O", 0.2242, 0.7776, 0.5315], ["O", 0.3705, 0.9216, 0.5], ["O", 0.6181, 0.8275, 0.9009], ["O", 0.1595, 0.6854, 0.6737], ["O", 0.8215, 0.4327, 0.8511], ["O", 0.5214, 0.406, 0.6792], ["Ta", 0.2081, 0.8765, 0.6742], ["Zr", 0.2821, 0.6293, 0.7137], ["Zr", 0.0793, 0.4376, 0.7479], ["O", 0.5895, 0.3004, 0.5501], ["O", 0.1502, 0.9529, 0.9503], ["O", 0.8102, 0.8869, 0.6889], ["Zr", 0.034, 0.5906, 0.642], ["O", 0.0401, 0.0845, 0.5008], ["O", 0.9434, 0.8801, 0.9883], ["Zr", 0.0171, 0.2767, 0.65], ["O", 0.2266, 0.0501, 0.5566], ["O", 0.9372, 0.2246, 0.5814], ["O", 0.1122, 0.0786, 0.8415], ["O", 0.6714, 0.6028, 0.8297], ["Zr", 0.8603, 0.8798, 0.5483], ["O", 0.1175, 0.1492, 0.6168], ["O", 0.7678, 0.5232, 0.9376], ["O", 0.0039, 0.2918, 0.8918], ["O", 0.3547, 0.2712, 0.5373], ["O", 0.5393, 0.1725, 0.7487], ["O", 0.1408, 0.6069, 0.7598], ["O", 0.2044, 0.3282, 0.6436], ["O", 0.7714, 0.0233, 0.5362], ["O", 0.8848, 0.3491, 0.9763], ["O", 0.7641, 0.8802, 0.6053], ["Zr", 0.757, 0.9294, 0.8921], ["O", 0.9252, 0.1251, 0.6702], ["Zr", 0.1543, 0.7678, 0.7855], ["O", 0.9738, 0.521, 0.6973], ["Ta", 0.818, 0.4476, 0.7061], ["O", 0.754, 0.7427, 0.5327], ["O", 0.4383, 0.4703, 0.5072], ["O", 0.1308, 0.6719, 0.866], ["Zr", 0.6807, 0.6614, 0.9166], ["O", 0.5269, 0.9536, 0.6806], ["O", 0.453, 0.9694, 0.841], ["O", 0.9595, 0.9406, 0.8894], ["O", 0.8963, 0.6911, 0.6403], ["O", 0.9861, 0.9736, 0.5751], ["Ta", 0.2996, 0.9097, 0.5577], ["Ta", 0.3173, 0.3409, 0.9084], ["O", 0.1532, 0.607, 0.594], ["Zr", 0.3857, 0.0943, 0.7365], ["O", 0.1505, 0.8445, 0.7326], ["Ta", 0.3384, 0.3885, 0.6695], ["O", 0.7357, 0.2746, 0.9059], ["O", 0.359, 0.7859, 0.6868], ["O", 0.534, 0.5729, 0.9061], ["O", 0.4497, 0.6291, 0.8206], ["Zr", 0.4195, 0.8212, 0.8098], ["O", 0.7906, 0.4849, 0.5647], ["Zr", 0.6762, 0.5983, 0.5542], ["O", 0.5616, 0.0892, 0.5055], ["O", 0.3709, 0.5492, 0.6593]]}, "structure_after_r2scan": {"lattice_angstrom": [[11.771, 0.0, 0.0], [0.0, 11.771, 0.0], [0.0, 0.0, 31.659]], "sites_fractional": [["Al", 0.9736, 0.992, 0.4615], ["In", 0.23, 0.2438, 0.4818], ["Al", 0.0176, 0.5057, 0.4695], ["In", 0.2463, 0.7564, 0.459], ["Al", 0.4748, 0.0003, 0.4717], ["In", 0.7888, 0.2906, 0.4559], ["Al", 0.5148, 0.5219, 0.4643], ["In", 0.7525, 0.7515, 0.4625], ["As", 0.1234, 0.3706, 0.4228], ["As", 0.374, 0.1353, 0.4251], ["As", 0.1099, 0.8832, 0.4166], ["As", 0.3908, 0.6338, 0.4177], ["As", 0.6112, 0.3772, 0.4193], ["As", 0.8831, 0.1288, 0.4138], ["As", 0.604, 0.8789, 0.4233], ["As", 0.8908, 0.6245, 0.4199], ["Al", 0.0068, 0.253, 0.3722], ["In", 0.2535, 0.007, 0.3734], ["Al", 0.9992, 0.75, 0.3722], ["In", 0.2517, 0.4985, 0.3741], ["Al", 0.4964, 0.2486, 0.3741], ["In", 0.7427, 0.9968, 0.373], ["Al", 0.504, 0.7556, 0.3718], ["In", 0.7514, 0.5033, 0.3728], ["As", 0.1142, 0.125, 0.3253], ["As", 0.3858, 0.375, 0.3253], ["As", 0.1142, 0.625, 0.3253], ["As", 0.3858, 0.875, 0.3253], ["As", 0.6142, 0.125, 0.3253], ["As", 0.8858, 0.375, 0.3253], ["As", 0.6142, 0.625, 0.3253], ["As", 0.8858, 0.875, 0.3253], ["Al", 0.0, 0.0, 0.2789], ["In", 0.25, 0.25, 0.2789], ["Al", 0.0, 0.5, 0.2789], ["In", 0.25, 0.75, 0.2789], ["Al", 0.5, 0.0, 0.2789], ["In", 0.75, 0.25, 0.2789], ["Al", 0.5, 0.5, 0.2789], ["In", 0.75, 0.75, 0.2789], ["As", 0.1142, 0.375, 0.2324], ["As", 0.3858, 0.125, 0.2324], ["As", 0.1142, 0.875, 0.2324], ["As", 0.3858, 0.625, 0.2324], ["As", 0.6142, 0.375, 0.2324], ["As", 0.8858, 0.125, 0.2324], ["As", 0.6142, 0.875, 0.2324], ["As", 0.8858, 0.625, 0.2324], ["Al", 0.0, 0.25, 0.1859], ["In", 0.25, 0.0, 0.1859], ["Al", 0.0, 0.75, 0.1859], ["In", 0.25, 0.5, 0.1859], ["Al", 0.5, 0.25, 0.1859], ["In", 0.75, 0.0, 0.1859], ["Al", 0.5, 0.75, 0.1859], ["In", 0.75, 0.5, 0.1859], ["As", 0.1142, 0.125, 0.1394], ["As", 0.3858, 0.375, 0.1394], ["As", 0.1142, 0.625, 0.1394], ["As", 0.3858, 0.875, 0.1394], ["As", 0.6142, 0.125, 0.1394], ["As", 0.8858, 0.375, 0.1394], ["As", 0.6142, 0.625, 0.1394], ["As", 0.8858, 0.875, 0.1394], ["Al", 0.0105, 0.9927, 0.0925], ["In", 0.2482, 0.2457, 0.0916], ["Al", 0.002, 0.4982, 0.0907], ["In", 0.2596, 0.7396, 0.0926], ["Al", 0.4988, 0.0037, 0.0928], ["In", 0.743, 0.2535, 0.0933], ["Al", 0.5006, 0.5032, 0.0915], ["In", 0.7558, 0.7426, 0.092], ["As", 0.1052, 0.3592, 0.0434], ["As", 0.3784, 0.1156, 0.0426], ["As", 0.1285, 0.8619, 0.0463], ["As", 0.3919, 0.6212, 0.04], ["As", 0.6076, 0.3777, 0.0437], ["As", 0.8852, 0.1233, 0.0519], ["As", 0.6147, 0.8756, 0.0486], ["As", 0.8959, 0.6278, 0.0419], ["Al", 0.9679, 0.2435, 0.9968], ["In", 0.2772, 0.9566, 0.9937], ["Al", 0.0252, 0.7437, 0.9904], ["In", 0.2443, 0.4859, 0.0005], ["Al", 0.4704, 0.2627, 1.0], ["In", 0.776, 0.9754, 0.0074], ["Al", 0.5065, 0.7649, 0.9967], ["In", 0.7723, 0.4795, 0.0017], ["O", 0.5318, 0.5128, 0.5857], ["Zr", 0.505, 0.0174, 0.6204], ["Zr", 0.2617, 0.2181, 0.5899], ["Ta", 0.8092, 0.5356, 0.8061], ["O", 0.8473, 0.34, 0.6637], ["O", 0.7893, 0.9747, 0.8322], ["O", 0.2906, 0.625, 0.9221], ["O", 0.7107, 0.5597, 0.7523], ["Ta", 0.3976, 0.6066, 0.8785], ["Ta", 0.0392, 0.1113, 0.5589], ["O", 0.1358, 0.2505, 0.5397], ["O", 0.3955, 0.7737, 0.8734], ["O", 0.2704, 0.0048, 0.6893], ["O", 0.5111, 0.4337, 0.7691], ["O", 0.2345, 0.455, 0.711], ["Ta", 0.1003, 0.6561, 0.5386], ["O", 0.4648, 0.2694, 0.8931], ["O", 0.7071, 0.5308, 0.6698], ["O", 0.1969, 0.434, 0.9337], ["O", 0.025, 0.5092, 0.5278], ["O", 0.045, 0.9199, 0.6628], ["O", 0.5734, 0.1927, 0.9695], ["O", 0.051, 0.309, 0.7065], ["O", 0.6959, 0.338, 0.7263], ["O", 0.2362, 0.8674, 0.6112], ["O", 0.3143, 0.723, 0.7652], ["Zr", 0.8669, 0.3917, 0.9087], ["O", 0.4286, 0.927, 0.7525], ["O", 0.6204, 0.6996, 0.9715], ["Ta", 0.1227, 0.5968, 0.9202], ["O", 0.4804, 0.6232, 0.7185], ["O", 0.9336, 0.1836, 0.8156], ["Ta", 0.596, 0.1974, 0.9123], ["O", 0.8032, 0.0067, 0.9429], ["Zr", 0.9732, 0.757, 0.868], ["O", 0.9948, 0.4295, 0.611], ["Ta", 0.0654, 0.2409, 0.8402], ["O", 0.3339, 0.0301, 0.904], ["O", 0.3798, 0.3525, 0.6071], ["O", 0.0296, 0.7393, 0.932], ["O", 0.8914, 0.4467, 0.7623], ["O", 0.781, 0.2565, 0.521], ["O", 0.38, 0.1203, 0.6186], ["O", 0.9107, 0.3981, 0.4817], ["O", 0.6289, 0.1091, 0.5959], ["O", 0.0151, 0.8467, 0.8147], ["Ta", 0.4589, 0.3834, 0.5536], ["Zr", 0.2814, 0.0436, 0.8425], ["O", 0.5567, 0.7644, 0.7691], ["O", 0.311, 0.1222, 0.7865], ["O", 0.9485, 0.0057, 0.7491], ["Zr", 0.4602, 0.9186, 0.9024], ["O", 0.8131, 0.7586, 0.8943], ["O", 0.0032, 0.1348, 0.9614], ["O", 0.9901, 0.5169, 0.9077], ["O", 0.9797, 0.745, 0.5489], ["Ta", 0.9252, 0.9874, 0.6917], ["O", 0.3742, 0.2652, 0.7048], ["Ta", 0.753, 0.773, 0.6431], ["O", 0.2485, 0.884, 0.8174], ["O", 0.9076, 0.647, 0.8219], ["O", 0.6005, 0.042, 0.8977], ["O", 0.4225, 0.8619, 0.9664], ["Zr", 0.9445, 0.0116, 0.8129], ["Zr", 0.5484, 0.5737, 0.6517], ["O", 0.6476, 0.6783, 0.6089], ["O", 0.4448, 0.9081, 0.5785], ["Zr", 0.9116, 0.3816, 0.5485], ["Ta", 0.5403, 0.3209, 0.7281], ["Ta", 0.49, 0.8151, 0.7124], ["Ta", 0.9926, 0.9833, 0.9441], ["O", 0.1255, 0.6229, 0.4769], ["O", 0.3406, 0.4535, 0.8685], ["O", 0.6127, 0.749, 0.6788], ["Ta", 0.6721, 0.1448, 0.5399], ["O", 0.6214, 0.596, 0.4898], ["O", 0.1019, 0.3549, 0.8012], ["O", 0.2275, 0.2356, 0.8733], ["O", 0.8851, 0.8854, 0.4814], ["O", 0.1206, 0.6191, 0.9823], ["O", 0.369, 0.3289, 0.9669], ["Ta", 0.5621, 0.5939, 0.7755], ["O", 0.2248, 0.7726, 0.5287], ["O", 0.3701, 0.9199, 0.4978], ["O", 0.6115, 0.8238, 0.8968], ["O", 0.1517, 0.6843, 0.6702], ["O", 0.8173, 0.4302, 0.8483], ["O", 0.512, 0.4041, 0.6757], ["Ta", 0.2002, 0.8732, 0.6707], ["Zr", 0.2731, 0.6275, 0.7109], ["Zr", 0.0697, 0.4367, 0.7452], ["O", 0.583, 0.2975, 0.5469], ["O", 0.1437, 0.9497, 0.949], ["O", 0.8022, 0.8859, 0.6854], ["Zr", 0.0252, 0.589, 0.6387], ["O", 0.0354, 0.0806, 0.4988], ["O", 0.9371, 0.878, 0.9859], ["Zr", 0.0101, 0.2746, 0.6464], ["O", 0.2224, 0.0461, 0.5535], ["O", 0.9325, 0.2224, 0.5786], ["O", 0.1068, 0.076, 0.8375], ["O", 0.6642, 0.5978, 0.8263], ["Zr", 0.8555, 0.8795, 0.546], ["O", 0.1129, 0.1467, 0.6139], ["O", 0.7621, 0.521, 0.9361], ["O", 0.9974, 0.2905, 0.889], ["O", 0.3501, 0.2666, 0.5345], ["O", 0.5332, 0.167, 0.743], ["O", 0.1323, 0.6047, 0.7561], ["O", 0.1971, 0.3253, 0.6406], ["O", 0.7759, 0.0283, 0.534], ["O", 0.8814, 0.3471, 0.974], ["O", 0.7543, 0.8789, 0.602], ["Zr", 0.7501, 0.9278, 0.8898], ["O", 0.9179, 0.1249, 0.6668], ["Zr", 0.1461, 0.7653, 0.7829], ["O", 0.9631, 0.5226, 0.6938], ["Ta", 0.8094, 0.4449, 0.7024], ["O", 0.7477, 0.7443, 0.5301], ["O", 0.4295, 0.4681, 0.5045], ["O", 0.1238, 0.6696, 0.864], ["Zr", 0.6761, 0.6607, 0.9159], ["O", 0.5174, 0.9519, 0.6793], ["O", 0.4459, 0.9645, 0.8385], ["O", 0.9536, 0.9392, 0.8869], ["O", 0.8874, 0.6909, 0.6349], ["O", 0.9819, 0.9699, 0.574], ["Ta", 0.297, 0.9069, 0.5549], ["Ta", 0.3112, 0.337, 0.9069], ["O", 0.1438, 0.605, 0.5911], ["Zr", 0.38, 0.0892, 0.7331], ["O", 0.1456, 0.8395, 0.7298], ["Ta", 0.3301, 0.3872, 0.6664], ["O", 0.7281, 0.2734, 0.9035], ["O", 0.3505, 0.7829, 0.6843], ["O", 0.5295, 0.573, 0.9042], ["O", 0.4434, 0.6249, 0.8185], ["Zr", 0.4116, 0.8163, 0.8079], ["O", 0.7879, 0.4871, 0.5607], ["Zr", 0.6709, 0.5988, 0.5511], ["O", 0.5639, 0.0855, 0.5028], ["O", 0.3628, 0.5481, 0.6562]]}, "definitions": "The barrier for holes is the channel's valence edge less the insulator's, and that for electrons is the insulator's conduction edge less the channel's. By our own rule, the glass's valence edge passes over one filled level for every 20 anions, which in oxides usually puts it 0.2 to 0.7 eV under the highest, and with nitrogen can put it further. Its conduction edge passes over up to as many empty levels that are spread over fewer than ten atoms.", "run_times": ["r²SCAN and HSE06 on the channel's crystal in our DFT code (8 atoms): 322 s on 16 vCPUs (Intel Xeon).", "melt, quench and vibrations of the glass with PET-MAD, 6 runs (104 atoms): 978 to 2,252 s each on 4 vCPUs (AMD EPYC, Intel Xeon).", "r²SCAN relaxation of the glass in our DFT code, 6 runs (104 atoms): 138 to 628 s each on 16 vCPUs (AMD EPYC, Intel Xeon).", "levels of the glass in our DFT code, once with HSE06 and twice with dielectric-dependent PBE0, 6 runs (104 atoms): 210 to 450 s each on 16 vCPUs (AMD EPYC).", "melt and quench of the insulator on the channel with PET-MAD, 10 runs (230 atoms): 638 to 1,238 s each on 16 vCPUs (AMD EPYC, Intel Xeon).", "r²SCAN relaxation of the stack in our DFT code, 10 runs (230 atoms): 170 to 600 s each on 16 vCPUs (AMD EPYC, Intel Xeon)."]}